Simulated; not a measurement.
{"formula": "C2H9GeNO", "space_group": "Pnma", "property": "refractive index and optical absorption", "method": {"name": "r²SCAN+rVV10 by independent particles, moved to HSE06's gap, without excitons, local fields, phonons or spin–orbit coupling", "program": "dft", "known_error": "In our tests on three crystals of molecules or rare-gas atoms the refractive index was 6 to 9% too high, partly because their relaxed cells are denser than the measured ones."}, "notes": ["The onsets rest on HSE06's gap, which is too narrow in such crystals, and leave out excitons, which lower a real edge and so take back much of that error, or reverse it. In our two tests, that gap lay 0.3 and 0.4 eV above the measured edge of absorption.", "Coordinates of k are in the reciprocal axes of the conventional cell.", "The remaining notes are on the crystal's structure and ground state.", "In a crystal of molecules, the gap in r²SCAN+rVV10 was typically 35 to 45% narrower than by G₀W₀ in our tests."], "values": {"refractive_index_at_long_wavelengths": 1.61, "electronic_permittivity": 2.58, "refractive_index_at_589_nm": 1.63, "refractive_index_at_589_nm_by_polarisation": {"along a": 1.62, "along b": 1.6, "along c": 1.66}, "birefringence_at_long_wavelengths": 0.054, "birefringence_at_589_nm": 0.057, "abbe_number": 48, "onset_of_direct_absorption_at_1_per_μm_eV": 5.4, "onset_above_band_gap_eV": 0.47, "onset_of_direct_absorption_at_10_per_μm_eV": 6.39, "direct_absorption_at_589_nm_per_μm": 0, "efficiency_of_an_ideal_solar_cell_0.5_μm_thick_by_direct_absorption_percent": 0.0}, "structure": {"cell": {"a": 7.913, "b": 9.465, "c": 6.941}, "sites": [["N", "4c", 0.244, 0.25, 0.1089], ["H", "4c", 0.1302, 0.25, 0.5773], ["H", "8d", 0.0123, 0.6152, 0.1448], ["H", "8d", 0.0414, 0.6198, 0.661], ["H", "8d", 0.2013, 0.6202, 0.8411], ["H", "8d", 0.2379, 0.5309, 0.6204], ["Ge", "4c", 0.0725, 0.25, 0.7863], ["C", "8d", 0.1784, 0.6231, 0.686], ["O", "4c", 0.2796, 0.25, 0.9034]], "relaxed_in": "r²SCAN+rVV10", "starting_structure": "a measured one from the Crystallography Open Database"}, "ground_state": {"method": "r²SCAN+rVV10", "program": "dft", "energy_above_hull_meV_per_atom": 333, "magnetic_order": "none"}, "notes_on_the_results": {"notes": ["Every transition is moved up by 1.07 eV, which makes the least direct gap 4.97 eV, as in HSE06. The band gap in HSE06 is 4.93 eV, and without phonons nothing is absorbed between the two.", "The transition across r²SCAN+rVV10's least direct gap, at a point near k = (0, 0, 0.08), is weak: its Kane energy 2|p|²/m is 0.07 eV, as a mean over polarisations (0.20 along a, 0.00 along b and 0.00 along c). That is summed over the 2 transitions within about 0.03 eV of the lowest. No transition at that point up to 3.0 eV higher has a mean Kane energy of 1 eV.", "Direct absorption that is under 1 per μm, but can still matter in a thick piece, begins at the least direct gap of 4.97 eV.", "Some polarisation reaches 1 per μm at 5.06 eV, and at 5.87 eV all of them do, a spread of 0.81 eV. By axis, it is first reached at 5.06 eV along a, 5.87 eV along b and 5.62 eV along c.", "Up to 12 eV, the mean ε₂, smoothed by 0.1 eV, has peaks of 0.73 at 7.2 eV and 4.4 at 10.8 eV.", "The remaining notes are on the crystal's structure and ground state.", "Its volume ends 7% smaller than in the measured structure from which it began. The calculation leaves out thermal and zero-point expansion."]}, "run_times": {"this_property": ["HSE06 single point with band energies (56 atoms, 12 k-points, bands at 8 k-points): 22 s on 16 vCPUs (AMD EPYC).", "r²SCAN+rVV10 single point with independent-particle optics (56 atoms, 36 k-points, 214 bands, k·p interpolation between the k-points): 39 s on 16 vCPUs (AMD EPYC).", "r²SCAN+rVV10 single point with independent-particle optics (56 atoms, 36 k-points, 1 k-point for the optics, 83 empty bands): 22 s on 16 vCPUs (AMD EPYC).", "Together these used 22 vCPU-minutes."]}}